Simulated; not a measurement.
{"formula": "MnSO4", "space_group": "Cmcm", "property": "electric field gradients and quadrupole couplings", "method": {"name": "r²SCAN+U (U = 1.7 eV on Mn)", "program": "dft", "known_error": "In our tests on 74 crystals, none a known magnet or with a U, 83 quadrupole couplings lay typically 10% from the measured ones, but small ones can be far off, and in four salts with nearly degenerate d orbitals Fe's Mössbauer splittings were mostly 1.6 to 3 times too large."}, "notes": ["The gradients are for atoms at rest. Vzz is the tensor's principal value of largest size. A coupling is the size of eQVzz/h, for the isotope's tabulated quadrupole moment Q (Stone, IAEA, INDC(NDS)-0833, 2021). A site's number counts its element's sites in the structure's order.", "The gradients are those of the magnetic state, whose order, uneven filling of the orbitals or slight distortion can give a site a gradient or an asymmetry that the structure's symmetry forbids. Where it makes a site's atoms differ, the largest is given. An NQR line leaves out the hyperfine field of that order, which would split it.", "The remaining notes are on the crystal's structure and ground state.", "In our tests on oxides of divalent Mn or Ni, the gap in r²SCAN with a U was mostly too narrow, by up to 1.8 eV.", "r²SCAN+U can choose the wrong magnetic order, or give one to a crystal that really has none."], "caution": "The crystal's structure or ground state is in some doubt; see the notes after the results.", "structure": {"cell": {"a": 5.287, "b": 8.078, "c": 6.827}, "sites": [["Mn", "4a", 0, 0, 0], ["S", "4c", 0, 0.3535, 0.25], ["O", "8f", 0, 0.2543, 0.0711], ["O", "8g", 0.2301, 0.4621, 0.25]], "relaxed_in": "r²SCAN+U (U = 1.7 eV on Mn)", "starting_structure": "a measured one from the Crystallography Open Database"}, "values": {"sites": {"Mn": {"Vzz_1e21_V_per_m2": -3.71, "asymmetry": 0.46, "Vzz_axis": "towards a neighbouring O", "isotope": "55Mn", "quadrupole_coupling_size_MHz": 29.6, "highest_NQR_line_MHz": 8.54}, "S": {"Vzz_1e21_V_per_m2": 0.88, "asymmetry": 0.8, "isotope": "33S", "quadrupole_coupling_size_MHz": 1.47, "highest_NQR_line_MHz": 0.812}, "O1": {"Vzz_1e21_V_per_m2": 13.9, "asymmetry": 0.21, "isotope": "17O", "quadrupole_coupling_size_MHz": 8.61, "highest_NQR_line_MHz": 2.56}, "O2": {"Vzz_1e21_V_per_m2": 14.2, "asymmetry": 0.27, "isotope": "17O", "quadrupole_coupling_size_MHz": 8.78, "highest_NQR_line_MHz": 2.6}}}, "ground_state": {"method": "r²SCAN+U", "program": "dft", "energy_above_hull_meV_per_atom": 0, "magnetic_order": "antiferromagnetic"}, "notes_on_the_results": {"notes": ["By Löwdin's projections, Mn's d orbitals hold 5.18 electrons, and dxy + dx²−y² − (dxz + dyz)/2 − dz² is −0.02, with z along the axis of Vzz. These counts move charge from anions to cations, so they compare only between sites with like neighbours, and to about 0.03 electron. A positive imbalance makes Vzz more positive, but uneven p orbitals, which aren't counted, often outweigh it.", "The remaining notes are on the crystal's structure and ground state.", "In rougher runs, whose k-points may differ, another magnetic order has nearly the lowest one's energy, and a gap in r²SCAN+U that is about 0.6 eV narrower."]}, "run_times": {"this_property": ["r²SCAN+U single point with electric field gradients (12 atoms, 288 k-points, spin-polarised): 23 s on 16 vCPUs (AMD EPYC).", "r²SCAN+U single point (12 atoms, 288 k-points, spin-polarised): 27 s on 16 vCPUs (AMD EPYC).", "Together these used 13 vCPU-minutes."]}}